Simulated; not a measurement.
{"series": "A metal's adatom takes a ligand from the terrace and desorbs (the element that it takes: Br; the atoms of that element that it already has: 1; its other ligands, which are O atoms: 0; the atoms of that element on the cell's terrace: 1)", "what_changes": "the metal and its face", "about": "These values are gathered from the members' own records, and the series may have further members that aren't given here. A pair of members is compared in the methods that have both. The methods disagree on it if two put it in opposite orders, each by more than any stated margin, and it's otherwise too close to tell if one is within that margin. Signs are counted likewise. A percentage is null where the mean size is within the margin. Agreement between methods doesn't show that they're right.", "quantities": [{"quantity": "the barrier to the ligand's uptake, from the lowest earlier minimum, in eV", "methods_and_checks": [{"for": ["Ag on Ag(111)", "Al on Al(111)", "Al on NiAl(110)", "Al on RuAl(110)", "Au on Au(111)", "Cu on Cu(100)", "Cu on Cu(111)", "Ir on Ir(111)", "Mo on Mo(110)", "Nb on Nb(110)", "Ni on NiAl(110)", "Pt on Pt(111)", "Re on Re(0001)", "Ru on Ru(0001)", "Ru on RuAl(110)", "Ta on Ta(110)", "W on W(110)"], "about": "Plane-wave PAW DFT on slabs in the DFT code, with no zero-point terms. A learned potential proposed the structures, r²SCAN+rVV10 converged them, and any other method is a single point on those. This sort of step hasn't been checked against measurements. In a related check of 14 measured bonds of H, O, Cl and I atoms to metals, r²SCAN+rVV10 overbound by a mean 12% (28% in the four with a halogen), where RPBE erred by 5%. RPBE has no dispersion term, so can put a state that dispersion binds, as it does a large adsorbed molecule, far too high. The methods' agreement is therefore also counted without it. Each member's path starts from just one arrangement. So a difference of several tenths of an eV, or as much as a barrier itself, may only reflect the side from which the ligand comes, or a missed path."}, {"for": ["Co on Co(0001)", "Ni on Ni(111)", "Pd on Pd(111)", "Rh on Rh(111)", "Ru on Ru(10-10)", "Ti on Ti(0001)"], "about": "Plane-wave PAW DFT on slabs in the DFT code, with no zero-point terms. A learned potential proposed the structures, r²SCAN+rVV10 converged them, and any other method is a single point on those. This sort of step hasn't been checked against measurements. In a related check of 14 measured bonds of H, O, Cl and I atoms to metals, r²SCAN+rVV10 overbound by a mean 12% (28% in the four with a halogen), where RPBE erred by 5%. The methods' agreement is therefore also counted without them. Each member's path starts from just one arrangement. So a difference of several tenths of an eV, or as much as a barrier itself, may only reflect the side from which the ligand comes, or a missed path."}], "members": [{"member": "Ag on Ag(111)", "note": "Its own record lists a doubt.", "r²SCAN+rVV10": 0.05, "rev-vdW-DF2": 0.06, "RPBE": 0.07}, {"member": "Al on Al(111)", "note": "Its own record lists a doubt. Its saddle is very loose, or another motion's. The barrier's saddle is that of the approach across the terrace, with the new bond's atoms still 3.8 Å apart.", "r²SCAN+rVV10": 0.05, "rev-vdW-DF2": 0.04, "RPBE": 0.06}, {"member": "Al on NiAl(110)", "note": "Its own record lists a doubt. The barrier counts from before a move of 2.8 Å to the path's start, whose own saddle wasn't located. ", "r²SCAN+rVV10": 0.18, "rev-vdW-DF2": 0.1, "RPBE": 0.06}, {"member": "Al on RuAl(110)", "note": "Its own record lists a doubt. The barrier's saddle is that of the approach across the terrace, with the new bond's atoms still 4.3 Å apart.", "r²SCAN+rVV10": 0.44, "rev-vdW-DF2": 0.44, "RPBE": 0.4}, {"member": "Au on Au(111)", "note": "Its own record lists a doubt. Its saddle is very loose, or another motion's. The barrier's saddle is that of the approach across the terrace, with the new bond's atoms still 5.7 Å apart. The new bond forms over another saddle than the barrier's, which r²SCAN+rVV10 puts at +0.05 eV from the surface before the step.", "r²SCAN+rVV10": 0.08, "rev-vdW-DF2": 0.05, "RPBE": 0.02}, {"member": "Co on Co(0001)", "note": "Its own record lists a doubt. Its saddle is very loose, or another motion's. The barrier's saddle is that of the approach across the terrace, with the new bond's atoms still 3.5 Å apart. The barrier counts from before a move of 1.5 Å to the path's start, whose own saddle wasn't located. ", "r²SCAN+rVV10": 0.17, "rev-vdW-DF2": 0.08, "RPBE": 0.15}, {"member": "Cu on Cu(100)", "note": "Its own record lists a doubt. One of its adsorbed product's ligands still sits in a hollow of the terrace. The barrier counts from before a move of 1.0 Å to the path's start, whose own saddle wasn't located. ", "r²SCAN+rVV10": 0.17, "rev-vdW-DF2": 0.15}, {"member": "Cu on Cu(111)", "note": "Its own record lists a doubt. The barrier counts from before a move of 2.1 Å to the path's start, whose own saddle wasn't located. ", "r²SCAN+rVV10": 0.11, "rev-vdW-DF2": 0.1, "RPBE": 0.08}, {"member": "Ir on Ir(111)", "note": "Its own record lists a doubt. The barrier's saddle is that of the approach across the terrace, with the new bond's atoms still 3.6 Å apart.", "r²SCAN+rVV10": 0.32, "rev-vdW-DF2": 0.27, "RPBE": 0.2}, {"member": "Mo on Mo(110)", "note": "No path was found. It counts from a form of the surface 0.12 eV below the prepared one."}, {"member": "Nb on Nb(110)", "note": "Its own record lists a doubt. One of its adsorbed product's ligands still sits in a hollow of the terrace.", "r²SCAN+rVV10": 0.41, "rev-vdW-DF2": 0.31, "RPBE": 0.29}, {"member": "Ni on Ni(111)", "note": "Its own record lists a doubt. The barrier counts from before a move of 2.1 Å to the path's start, whose own saddle wasn't located. ", "r²SCAN+rVV10": 0.09, "rev-vdW-DF2": 0.07, "RPBE": 0.06}, {"member": "Ni on NiAl(110)", "note": "Its own record lists a doubt. Its path ends 0.26 eV above the lowest adsorbed product found.", "r²SCAN+rVV10": 0.23, "RPBE": 0.07}, {"member": "Pd on Pd(111)", "note": "Its own record lists a doubt. Its saddle is very loose, or another motion's. The barrier's saddle is that of the approach across the terrace, with the new bond's atoms still 3.7 Å apart. The barrier counts from before a move of 1.1 Å to the path's start, whose own saddle wasn't located. Its path ends 0.22 eV above the lowest adsorbed product found. ", "r²SCAN+rVV10": 0.04, "rev-vdW-DF2": 0.09, "RPBE": 0.12}, {"member": "Pt on Pt(111)", "note": "Its own record lists a doubt. The barrier counts from before a move of 2.1 Å to the path's start, whose own saddle wasn't located. ", "r²SCAN+rVV10": 0.23, "RPBE": 0.12}, {"member": "Re on Re(0001)", "note": "Its own record lists a doubt. The barrier counts from before a move of 2.3 Å to the path's start, whose own saddle wasn't located. ", "r²SCAN+rVV10": 0.79, "rev-vdW-DF2": 0.7, "RPBE": 0.92}, {"member": "Rh on Rh(111)", "note": "Its own record lists a doubt. Its saddle is very loose, or another motion's. The barrier's saddle is that of the approach across the terrace, with the new bond's atoms still 3.8 Å apart.", "r²SCAN+rVV10": 0.12, "rev-vdW-DF2": 0.16, "RPBE": 0.18}, {"member": "Ru on Ru(0001)", "note": "Its own record lists a doubt. It counts from a form of the surface 0.22 eV below the prepared one. The barrier counts from before a move of 3.6 Å to the path's start, whose own saddle wasn't located. ", "r²SCAN+rVV10": 0.42, "rev-vdW-DF2": 0.46, "RPBE": 0.68}, {"member": "Ru on Ru(10-10)", "note": "No saddle was found, and the barrier is unknown."}, {"member": "Ru on RuAl(110)", "note": "Its own record lists a doubt. The barrier counts from before a move of 2.0 Å to the path's start, whose own saddle wasn't located. ", "r²SCAN+rVV10": 0.57, "rev-vdW-DF2": 0.6, "RPBE": 0.66}, {"member": "Ta on Ta(110)", "note": "Its own record lists a doubt. One of its adsorbed product's ligands still sits in a hollow of the terrace. ", "r²SCAN+rVV10": 0.69, "rev-vdW-DF2": 0.55, "RPBE": 0.54}, {"member": "Ti on Ti(0001)", "note": "Another ligand's bond also changes on the way, so the path isn't that of this uptake alone."}, {"member": "W on W(110)", "note": "Its own record lists a doubt. It counts from a form of the surface 0.26 eV below the prepared one. The barrier counts from before a move of 3.0 Å to the path's start, whose own saddle wasn't located. ", "r²SCAN+rVV10": 0.61, "rev-vdW-DF2": 0.51, "RPBE": 0.77}]}, {"quantity": "the reaction energy of the ligand's uptake, to the lowest adsorbed product found, in eV", "methods_and_checks": [{"for": ["Ag on Ag(111)", "Al on Al(111)", "Al on NiAl(110)", "Al on RuAl(110)", "Au on Au(111)", "Cu on Cu(100)", "Cu on Cu(111)", "Ir on Ir(111)", "Mo on Mo(110)", "Nb on Nb(110)", "Ni on NiAl(110)", "Pt on Pt(111)", "Re on Re(0001)", "Ru on Ru(0001)", "Ru on RuAl(110)", "Ta on Ta(110)", "W on W(110)"], "about": "Plane-wave PAW DFT on slabs in the DFT code, with no zero-point terms. A learned potential proposed the structures, r²SCAN+rVV10 converged them, and any other method is a single point on those. This sort of step hasn't been checked against measurements. In a related check of 14 measured bonds of H, O, Cl and I atoms to metals, r²SCAN+rVV10 overbound by a mean 12% (28% in the four with a halogen), where RPBE erred by 5%. RPBE has no dispersion term, so can put a state that dispersion binds, as it does a large adsorbed molecule, far too high. The methods' agreement is therefore also counted without it."}, {"for": ["Co on Co(0001)", "Ni on Ni(111)", "Pd on Pd(111)", "Rh on Rh(111)", "Ru on Ru(10-10)", "Ti on Ti(0001)"], "about": "Plane-wave PAW DFT on slabs in the DFT code, with no zero-point terms. A learned potential proposed the structures, r²SCAN+rVV10 converged them, and any other method is a single point on those. This sort of step hasn't been checked against measurements. In a related check of 14 measured bonds of H, O, Cl and I atoms to metals, r²SCAN+rVV10 overbound by a mean 12% (28% in the four with a halogen), where RPBE erred by 5%. The methods' agreement is therefore also counted without them."}], "members": [{"member": "Ag on Ag(111)", "note": "Its own record lists a doubt.", "r²SCAN+rVV10": -0.11, "rev-vdW-DF2": -0.13, "RPBE": -0.18}, {"member": "Al on Al(111)", "note": "Its own record lists a doubt.", "r²SCAN+rVV10": -0.31, "rev-vdW-DF2": -0.27, "RPBE": -0.24}, {"member": "Al on NiAl(110)", "note": "Its own record lists a doubt.", "r²SCAN+rVV10": -0.11, "rev-vdW-DF2": -0.22, "RPBE": -0.32}, {"member": "Al on RuAl(110)", "note": "Its own record lists a doubt.", "r²SCAN+rVV10": 0.41, "rev-vdW-DF2": 0.44, "RPBE": 0.32}, {"member": "Au on Au(111)", "note": "Its own record lists a doubt.", "r²SCAN+rVV10": -0.27, "rev-vdW-DF2": -0.36, "RPBE": -0.58}, {"member": "Co on Co(0001)", "note": "Its own record lists a doubt.", "r²SCAN+rVV10": 0.01, "rev-vdW-DF2": 0.05}, {"member": "Cu on Cu(100)", "note": "Its own record lists a doubt. One of its adsorbed product's ligands still sits in a hollow of the terrace.", "r²SCAN+rVV10": 0.09, "rev-vdW-DF2": 0.09, "RPBE": 0.1}, {"member": "Cu on Cu(111)", "note": "Its own record lists a doubt.", "r²SCAN+rVV10": -0.04, "rev-vdW-DF2": -0.07}, {"member": "Ir on Ir(111)", "note": "Its own record lists a doubt.", "r²SCAN+rVV10": 0.23, "rev-vdW-DF2": 0.17, "RPBE": 0.12}, {"member": "Mo on Mo(110)", "note": "Its own record lists a doubt. It counts from a form of the surface 0.12 eV below the prepared one.", "rev-vdW-DF2": 0.17, "RPBE": 0.3}, {"member": "Nb on Nb(110)", "note": "Its own record lists a doubt. One of its adsorbed product's ligands still sits in a hollow of the terrace.", "r²SCAN+rVV10": 0.04, "rev-vdW-DF2": 0.01, "RPBE": 0.02}, {"member": "Ni on Ni(111)", "note": "Its own record lists a doubt.", "r²SCAN+rVV10": -0.1, "rev-vdW-DF2": -0.15, "RPBE": -0.11}, {"member": "Ni on NiAl(110)", "note": "Its own record lists a doubt.", "r²SCAN+rVV10": -0.16, "rev-vdW-DF2": -0.15, "RPBE": -0.19}, {"member": "Pd on Pd(111)", "note": "Its own record lists a doubt.", "r²SCAN+rVV10": -0.34, "rev-vdW-DF2": -0.23}, {"member": "Pt on Pt(111)", "note": "Its own record lists a doubt.", "r²SCAN+rVV10": -0.1, "rev-vdW-DF2": -0.2, "RPBE": -0.29}, {"member": "Re on Re(0001)", "note": "Its own record lists a doubt.", "r²SCAN+rVV10": 0.26, "rev-vdW-DF2": 0.2, "RPBE": 0.33}, {"member": "Rh on Rh(111)", "note": "Its own record lists a doubt.", "r²SCAN+rVV10": -0.21, "rev-vdW-DF2": -0.23, "RPBE": -0.23}, {"member": "Ru on Ru(0001)", "note": "Its own record lists a doubt. It counts from a form of the surface 0.22 eV below the prepared one.", "r²SCAN+rVV10": 0.19, "rev-vdW-DF2": 0.23, "RPBE": 0.39}, {"member": "Ru on Ru(10-10)", "note": "Its own record lists a doubt.", "r²SCAN+rVV10": -0.08, "rev-vdW-DF2": -0.02, "RPBE": 0.03}, {"member": "Ru on RuAl(110)", "note": "Its own record lists a doubt.", "r²SCAN+rVV10": 0.22, "rev-vdW-DF2": 0.22, "RPBE": 0.3}, {"member": "Ta on Ta(110)", "note": "Its own record lists a doubt. One of its adsorbed product's ligands still sits in a hollow of the terrace.", "r²SCAN+rVV10": 0.34, "rev-vdW-DF2": 0.25, "RPBE": 0.28}, {"member": "Ti on Ti(0001)", "note": "Its own record lists a doubt.", "r²SCAN+rVV10": 0.07, "rev-vdW-DF2": -0.02, "RPBE": -0.05}, {"member": "W on W(110)", "note": "Its own record lists a doubt. It counts from a form of the surface 0.26 eV below the prepared one.", "r²SCAN+rVV10": 0.17, "rev-vdW-DF2": 0.04, "RPBE": 0.21}]}, {"quantity": "the desorption energy of the lowest adsorbed product found, in eV", "methods_and_checks": [{"for": ["Ag on Ag(111)", "Al on Al(111)", "Al on NiAl(110)", "Al on RuAl(110)", "Au on Au(111)", "Cu on Cu(100)", "Cu on Cu(111)", "Ir on Ir(111)", "Mo on Mo(110)", "Nb on Nb(110)", "Ni on NiAl(110)", "Pt on Pt(111)", "Re on Re(0001)", "Ru on Ru(0001)", "Ru on RuAl(110)", "Ta on Ta(110)", "W on W(110)"], "about": "Plane-wave PAW DFT on slabs in the DFT code, with no zero-point terms. A learned potential proposed the structures, r²SCAN+rVV10 converged them, and any other method is a single point on those. This sort of step hasn't been checked against measurements. In a related check of 14 measured bonds of H, O, Cl and I atoms to metals, r²SCAN+rVV10 overbound by a mean 12% (28% in the four with a halogen), where RPBE erred by 5%. RPBE has no dispersion term, so can put a state that dispersion binds, as it does a large adsorbed molecule, far too high. The methods' agreement is therefore also counted without it."}, {"for": ["Co on Co(0001)", "Ni on Ni(111)", "Pd on Pd(111)", "Rh on Rh(111)", "Ru on Ru(10-10)", "Ti on Ti(0001)"], "about": "Plane-wave PAW DFT on slabs in the DFT code, with no zero-point terms. A learned potential proposed the structures, r²SCAN+rVV10 converged them, and any other method is a single point on those. This sort of step hasn't been checked against measurements. In a related check of 14 measured bonds of H, O, Cl and I atoms to metals, r²SCAN+rVV10 overbound by a mean 12% (28% in the four with a halogen), where RPBE erred by 5%. The methods' agreement is therefore also counted without them."}], "members": [{"member": "Ag on Ag(111)", "note": "Its own record lists a doubt.", "r²SCAN+rVV10": 3.93, "rev-vdW-DF2": 3.2, "RPBE": 1.98}, {"member": "Al on Al(111)", "note": "Its own record lists a doubt.", "r²SCAN+rVV10": 2.29, "rev-vdW-DF2": 2.24, "RPBE": 1.6}, {"member": "Al on NiAl(110)", "note": "Its own record lists a doubt.", "r²SCAN+rVV10": 3.22, "rev-vdW-DF2": 2.95, "RPBE": 2.22}, {"member": "Al on RuAl(110)", "note": "Its own record lists a doubt.", "r²SCAN+rVV10": 3.83, "rev-vdW-DF2": 3.53, "RPBE": 2.72}, {"member": "Au on Au(111)", "note": "Its own record lists a doubt.", "r²SCAN+rVV10": 3.06, "rev-vdW-DF2": 2.51, "RPBE": 1.22}, {"member": "Co on Co(0001)", "note": "Its own record lists a doubt.", "r²SCAN+rVV10": 3.47, "rev-vdW-DF2": 3.34, "RPBE": 1.86}, {"member": "Cu on Cu(100)", "note": "Its own record lists a doubt. One of its adsorbed product's ligands still sits in a hollow of the terrace.", "r²SCAN+rVV10": 3.96, "rev-vdW-DF2": 3.29, "RPBE": 2.03}, {"member": "Cu on Cu(111)", "note": "Its own record lists a doubt.", "r²SCAN+rVV10": 3.51, "rev-vdW-DF2": 2.96, "RPBE": 1.8}, {"member": "Ir on Ir(111)", "note": "Its own record lists a doubt.", "r²SCAN+rVV10": 4.78, "rev-vdW-DF2": 4.74, "RPBE": 3.3}, {"member": "Mo on Mo(110)", "note": "Its own record lists a doubt.", "r²SCAN+rVV10": 5.92, "rev-vdW-DF2": 6.18, "RPBE": 4.42}, {"member": "Nb on Nb(110)", "note": "Its own record lists a doubt. One of its adsorbed product's ligands still sits in a hollow of the terrace.", "r²SCAN+rVV10": 5.81, "rev-vdW-DF2": 5.76, "RPBE": 4.19}, {"member": "Ni on Ni(111)", "note": "Its own record lists a doubt.", "r²SCAN+rVV10": 3.49, "rev-vdW-DF2": 3.36, "RPBE": 1.93}, {"member": "Ni on NiAl(110)", "note": "Its own record lists a doubt.", "r²SCAN+rVV10": 2.91, "rev-vdW-DF2": 3.13, "RPBE": 1.88}, {"member": "Pd on Pd(111)", "note": "Its own record lists a doubt.", "r²SCAN+rVV10": 4.64, "rev-vdW-DF2": 4.06, "RPBE": 2.43}, {"member": "Pt on Pt(111)", "note": "Its own record lists a doubt.", "r²SCAN+rVV10": 3.99, "rev-vdW-DF2": 3.55, "RPBE": 1.97}, {"member": "Re on Re(0001)", "note": "Its own record lists a doubt.", "r²SCAN+rVV10": 6.07, "rev-vdW-DF2": 6.32, "RPBE": 4.59}, {"member": "Rh on Rh(111)", "note": "Its own record lists a doubt.", "r²SCAN+rVV10": 5.01, "rev-vdW-DF2": 4.82, "RPBE": 3.11}, {"member": "Ru on Ru(0001)", "note": "Its own record lists a doubt.", "r²SCAN+rVV10": 5.34, "rev-vdW-DF2": 5.54, "RPBE": 3.78}, {"member": "Ru on Ru(10-10)", "note": "Its own record lists a doubt.", "r²SCAN+rVV10": 6.47, "rev-vdW-DF2": 6.73, "RPBE": 4.92}, {"member": "Ru on RuAl(110)", "note": "Its own record lists a doubt.", "r²SCAN+rVV10": 4.82, "rev-vdW-DF2": 5.13, "RPBE": 3.55}, {"member": "Ta on Ta(110)", "note": "Its own record lists a doubt. One of its adsorbed product's ligands still sits in a hollow of the terrace.", "r²SCAN+rVV10": 6.19, "rev-vdW-DF2": 5.98, "RPBE": 4.42}, {"member": "Ti on Ti(0001)", "note": "Its own record lists a doubt.", "r²SCAN+rVV10": 4.71, "rev-vdW-DF2": 5.06, "RPBE": 3.76}, {"member": "W on W(110)", "note": "Its own record lists a doubt.", "r²SCAN+rVV10": 7.08, "rev-vdW-DF2": 7.19, "RPBE": 5.66}], "agreement": {"margin": 0.03, "all methods but RPBE": {"on_each_member's_sign": {"agree": 23, "disagree": 0}, "on_each_pair's_order": {"agree": 232, "disagree": 15, "too_close_to_tell": 6}}, "all methods": {"on_each_member's_sign": {"agree": 23, "disagree": 0}, "on_each_pair's_order": {"agree": 220, "disagree": 27, "too_close_to_tell": 6}}, "rev-vdW-DF2 against r²SCAN+rVV10": {"on_each_member's_sign": {"agree": 23, "disagree": 0}, "on_each_pair's_order": {"agree": 232, "disagree": 15, "too_close_to_tell": 6}, "mean_difference": -0.127, "mean_absolute_difference_as_percent_of_the_mean_size": 6.6, "mean_absolute_difference_in_changes_between_members_as_percent_of_their_mean_size": 26.5}, "RPBE against r²SCAN+rVV10": {"on_each_member's_sign": {"agree": 23, "disagree": 0}, "on_each_pair's_order": {"agree": 225, "disagree": 20, "too_close_to_tell": 8}, "mean_difference": -1.53, "mean_absolute_difference_as_percent_of_the_mean_size": 33.6, "mean_absolute_difference_in_changes_between_members_as_percent_of_their_mean_size": 29.3}}}, {"quantity": "the reaction energy, to the product in the gas, in eV", "methods_and_checks": [{"for": ["Ag on Ag(111)", "Al on Al(111)", "Al on NiAl(110)", "Al on RuAl(110)", "Au on Au(111)", "Cu on Cu(100)", "Cu on Cu(111)", "Ir on Ir(111)", "Mo on Mo(110)", "Nb on Nb(110)", "Ni on NiAl(110)", "Pt on Pt(111)", "Re on Re(0001)", "Ru on Ru(0001)", "Ru on RuAl(110)", "Ta on Ta(110)", "W on W(110)"], "about": "Plane-wave PAW DFT on slabs in the DFT code, with no zero-point terms. A learned potential proposed the structures, r²SCAN+rVV10 converged them, and any other method is a single point on those. This sort of step hasn't been checked against measurements. In a related check of 14 measured bonds of H, O, Cl and I atoms to metals, r²SCAN+rVV10 overbound by a mean 12% (28% in the four with a halogen), where RPBE erred by 5%. RPBE has no dispersion term, so can put a state that dispersion binds, as it does a large adsorbed molecule, far too high. The methods' agreement is therefore also counted without it."}, {"for": ["Co on Co(0001)", "Ni on Ni(111)", "Pd on Pd(111)", "Rh on Rh(111)", "Ru on Ru(10-10)", "Ti on Ti(0001)"], "about": "Plane-wave PAW DFT on slabs in the DFT code, with no zero-point terms. A learned potential proposed the structures, r²SCAN+rVV10 converged them, and any other method is a single point on those. This sort of step hasn't been checked against measurements. In a related check of 14 measured bonds of H, O, Cl and I atoms to metals, r²SCAN+rVV10 overbound by a mean 12% (28% in the four with a halogen), where RPBE erred by 5%. The methods' agreement is therefore also counted without them."}], "members": [{"member": "Ag on Ag(111)", "note": "Its own record lists a doubt.", "r²SCAN+rVV10": 3.82, "rev-vdW-DF2": 3.07, "RPBE": 1.8}, {"member": "Al on Al(111)", "note": "Its own record lists a doubt.", "r²SCAN+rVV10": 1.98, "rev-vdW-DF2": 1.97, "RPBE": 1.36}, {"member": "Al on NiAl(110)", "note": "Its own record lists a doubt.", "r²SCAN+rVV10": 3.11, "rev-vdW-DF2": 2.74, "RPBE": 1.9}, {"member": "Al on RuAl(110)", "note": "Its own record lists a doubt.", "r²SCAN+rVV10": 4.24, "rev-vdW-DF2": 3.97, "RPBE": 3.04}, {"member": "Au on Au(111)", "note": "Its own record lists a doubt.", "r²SCAN+rVV10": 2.79, "rev-vdW-DF2": 2.15, "RPBE": 0.64}, {"member": "Co on Co(0001)", "note": "Its own record lists a doubt.", "r²SCAN+rVV10": 3.49, "rev-vdW-DF2": 3.39, "RPBE": 2.0}, {"member": "Cu on Cu(100)", "note": "Its own record lists a doubt. One of its adsorbed product's ligands still sits in a hollow of the terrace.", "r²SCAN+rVV10": 4.04, "rev-vdW-DF2": 3.38, "RPBE": 2.13}, {"member": "Cu on Cu(111)", "note": "Its own record lists a doubt.", "r²SCAN+rVV10": 3.47, "rev-vdW-DF2": 2.9, "RPBE": 1.66}, {"member": "Ir on Ir(111)", "note": "Its own record lists a doubt.", "r²SCAN+rVV10": 5.01, "rev-vdW-DF2": 4.91, "RPBE": 3.42}, {"member": "Mo on Mo(110)", "note": "Its own record lists a doubt. It counts from a form of the surface 0.12 eV below the prepared one.", "r²SCAN+rVV10": 6.06, "rev-vdW-DF2": 6.34, "RPBE": 4.73}, {"member": "Nb on Nb(110)", "note": "Its own record lists a doubt. One of its adsorbed product's ligands still sits in a hollow of the terrace.", "r²SCAN+rVV10": 5.85, "rev-vdW-DF2": 5.77, "RPBE": 4.21}, {"member": "Ni on Ni(111)", "note": "Its own record lists a doubt.", "r²SCAN+rVV10": 3.39, "rev-vdW-DF2": 3.21, "RPBE": 1.82}, {"member": "Ni on NiAl(110)", "note": "Its own record lists a doubt.", "r²SCAN+rVV10": 2.76, "rev-vdW-DF2": 2.99, "RPBE": 1.69}, {"member": "Pd on Pd(111)", "note": "Its own record lists a doubt.", "r²SCAN+rVV10": 4.31, "rev-vdW-DF2": 3.83, "RPBE": 2.29}, {"member": "Pt on Pt(111)", "note": "Its own record lists a doubt.", "r²SCAN+rVV10": 3.89, "rev-vdW-DF2": 3.34, "RPBE": 1.68}, {"member": "Re on Re(0001)", "note": "Its own record lists a doubt.", "r²SCAN+rVV10": 6.33, "rev-vdW-DF2": 6.52, "RPBE": 4.92}, {"member": "Rh on Rh(111)", "note": "Its own record lists a doubt.", "r²SCAN+rVV10": 4.8, "rev-vdW-DF2": 4.6, "RPBE": 2.88}, {"member": "Ru on Ru(0001)", "note": "Its own record lists a doubt. It counts from a form of the surface 0.22 eV below the prepared one.", "r²SCAN+rVV10": 5.53, "rev-vdW-DF2": 5.77, "RPBE": 4.18}, {"member": "Ru on Ru(10-10)", "note": "Its own record lists a doubt.", "r²SCAN+rVV10": 6.39, "rev-vdW-DF2": 6.71, "RPBE": 4.95}, {"member": "Ru on RuAl(110)", "note": "Its own record lists a doubt.", "r²SCAN+rVV10": 5.04, "rev-vdW-DF2": 5.36, "RPBE": 3.85}, {"member": "Ta on Ta(110)", "note": "Its own record lists a doubt. One of its adsorbed product's ligands still sits in a hollow of the terrace.", "r²SCAN+rVV10": 6.53, "rev-vdW-DF2": 6.23, "RPBE": 4.7}, {"member": "Ti on Ti(0001)", "note": "Its own record lists a doubt.", "r²SCAN+rVV10": 4.78, "rev-vdW-DF2": 5.04, "RPBE": 3.7}, {"member": "W on W(110)", "note": "Its own record lists a doubt. It counts from a form of the surface 0.26 eV below the prepared one.", "r²SCAN+rVV10": 7.25, "rev-vdW-DF2": 7.24, "RPBE": 5.87}], "agreement": {"margin": 0.03, "all methods but RPBE": {"on_each_member's_sign": {"agree": 23, "disagree": 0}, "on_each_pair's_order": {"agree": 236, "disagree": 11, "too_close_to_tell": 6}}, "all methods": {"on_each_member's_sign": {"agree": 23, "disagree": 0}, "on_each_pair's_order": {"agree": 225, "disagree": 19, "too_close_to_tell": 9}}, "rev-vdW-DF2 against r²SCAN+rVV10": {"on_each_member's_sign": {"agree": 23, "disagree": 0}, "on_each_pair's_order": {"agree": 236, "disagree": 11, "too_close_to_tell": 6}, "mean_difference": -0.149, "mean_absolute_difference_as_percent_of_the_mean_size": 6.8, "mean_absolute_difference_in_changes_between_members_as_percent_of_their_mean_size": 24.8}, "RPBE against r²SCAN+rVV10": {"on_each_member's_sign": {"agree": 23, "disagree": 0}, "on_each_pair's_order": {"agree": 227, "disagree": 15, "too_close_to_tell": 11}, "mean_difference": -1.54, "mean_absolute_difference_as_percent_of_the_mean_size": 33.8, "mean_absolute_difference_in_changes_between_members_as_percent_of_their_mean_size": 28.1}}}]}